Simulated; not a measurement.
{"formula": "CaMoRuP2", "space_group": "I-4m2", "property": "electric field gradients and quadrupole couplings", "method": {"name": "r²SCAN", "program": "dft", "known_error": "In our tests on 74 crystals, 83 quadrupole couplings of various elements lay typically 10% from the measured ones, and within 25% four times in five, though small ones can be far off."}, "notes": ["The gradients are for atoms at rest. Vzz is the tensor's principal value of largest size. A coupling is the size of eQVzz/h, for the isotope's tabulated quadrupole moment Q (Stone, IAEA, INDC(NDS)-0833, 2021)."], "caution": "Some of these results are doubtful; see the notes after them.", "values": {"sites": {"Ca": {"Vzz_1e21_V_per_m2": -2.72, "asymmetry": 0.0, "Vzz_axis": "along c (towards a neighbouring P)", "isotope": "43Ca", "quadrupole_coupling_size_MHz": 2.68, "highest_NQR_line_MHz": 0.574}, "Mo": {"Vzz_1e21_V_per_m2": 9.15, "asymmetry": 0.0, "isotope": "95Mo", "quadrupole_coupling_size_MHz": 4.87, "highest_NQR_line_MHz": 1.46}, "Ru": {"Vzz_1e21_V_per_m2": 8.7, "asymmetry": 0.0, "isotope": "101Ru", "quadrupole_coupling_size_MHz": 96.7, "highest_NQR_line_MHz": 29.0}, "P": {"Vzz_1e21_V_per_m2": 5.48, "asymmetry": 0.87}}}, "structure": {"cell": {"a": 4.154, "c": 9.721}, "sites": [["Ca", "2a", 0, 0, 0], ["Mo", "2c", 0, 0.5, 0.25], ["Ru", "2d", 0, 0.5, 0.75], ["P", "4e", 0, 0, 0.3666]], "relaxed_in": "r²SCAN", "starting_structure": "a calculated one from the Alexandria database"}, "ground_state": {"method": "r²SCAN", "program": "dft", "energy_above_hull_meV_per_atom": 113, "magnetic_order": "none"}, "notes_on_the_results": {"notes": ["At Mo, Ru and P, a coarser mesh of k-points may change the gradient by up to a quarter, or by 0.04 × 10²¹ V/m² where it is small.", "Where the asymmetry is near 1, Vzz's sign and axis say little."]}, "run_times": {"this_property": ["r²SCAN single point with electric field gradients, 2 runs (5 atoms): 15 s (2,025 k-points) and 25 s (4,800 k-points) on 4 vCPUs (AMD EPYC)."]}}